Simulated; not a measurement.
{"formula": "C6H8N2", "space_group": "P2_1/c", "property": "Bader charges", "method": {"name": "r²SCAN+rVV10, with Bader's analysis of the density", "program": "our DFT code", "known_error": "In our tests on over 100 crystals, our DFT code's and VASP's mean charges of an element differed by 0.01 e in the median, and by about 0.3 e at most, in perchlorates, where our DFT code's match a calculation with all the electrons."}, "notes": ["Sites are numbered by element in the order of the structure's list, and are given only where an element's atoms differ by 0.05 e or more.", "A Bader charge is not an oxidation state: in a salt it's usually smaller, and in an alloy it also counts how the atoms share the space.", "Our own script averages the atoms' charges, and gives any maximum of the density on a bond between two like atoms of a non-metal or metalloid to those atoms.", "The remaining notes are on the crystal's structure and ground state.", "In a crystal of molecules, the gap in r²SCAN+rVV10 was typically 35 to 45% narrower than by G₀W₀ in our tests."], "caution": "The crystal's structure or ground state is in some doubt; see the notes after the results.", "structure": {"cell": {"a": 5.441, "b": 4.861, "c": 10.626, "beta": 106.1}, "sites": [["C", "4e", 0.0217, 0.0473, 0.125], ["C", "4e", 0.1771, 0.1869, 0.0612], ["C", "4e", 0.3709, 0.1078, 0.631], ["H", "4e", 0.0433, 0.0863, 0.2284], ["H", "4e", 0.333, 0.594, 0.0845], ["H", "4e", 0.3717, 0.0901, 0.7334], ["H", "4e", 0.4383, 0.6678, 0.8735], ["N", "4e", 0.1533, 0.1368, 0.9345]], "relaxed_in": "r²SCAN+rVV10", "starting_structure": "a measured one from the Crystallography Open Database"}, "values": {"mean_charges_e": {"C": 0.36, "H": 0.05, "N": -1.29}, "charges_of_unlike_sites_e": {"C1": 0.54, "C2": 0.56, "C3": -0.02}, "mean_basin_volumes_Å3": {"C": 9.1, "H": 6.0, "N": 16.0}}, "ground_state": {"method": "r²SCAN+rVV10", "program": "our DFT code", "energy_above_hull_meV_per_atom": 165, "magnetic_order": "none"}, "notes_on_the_results": {"notes": ["The remaining notes are on the crystal's structure and ground state.", "Its volume ends 9% smaller than in the measured structure from which it began. The calculation leaves out thermal and zero-point expansion.", "Another structure of this formula, a measured one (COD 2236849) in space group P2_1/c too, made of separate C₆H₈N₂ molecules whose atoms are bonded differently, lies 43 meV per atom below the crystal."]}, "run_times": {"this_property": ["Our DFT code, r²SCAN+rVV10 single point with Bader charges (32 atoms, 144 k-points): 15 s on 16 vCPUs (AMD EPYC)."]}}